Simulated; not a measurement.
{"formula": "HfZr2Ni3PdAs4", "space_group": "Pm", "property": "plasma frequency and Fermi velocity", "method": {"name": "r²SCAN", "program": "The DFT code and BoltzTraP2 26.3.1", "known_error": "In our tests on 28 metals, its plasma frequencies missed the measured ones by 13% in the median and were mostly too high, most of all in the magnets Fe and FeSn, at 1.7 and 2.6 times the measured."}, "notes": ["BoltzTraP2 interpolated the bands from 819 irreducible k-points. The sums over the Fermi surface are at 300 K, without spin–orbit coupling. The plasma frequency is Drude's, unscreened. All electrons are taken to have one mean free path λ, which isn't calculated. Correlations that make electrons heavier are left out."], "caution": "Some of these results are doubtful; see the notes after them.", "values": {"plasma_frequency_eV": 1.01, "rms_fermi_velocity_1e5_m_per_s": 2.11, "resistivity_times_mean_free_path_1e-16_ohm_m2": 110, "lowest_plasma_frequency_eV": 0.79, "highest_plasma_frequency_eV": 1.11, "resistivity_times_mean_free_path_along_best_axis_1e-16_ohm_m2": 86.4, "resistivity_times_mean_free_path_along_worst_axis_1e-16_ohm_m2": 168}, "structure": {"cell": {"a": 6.477, "b": 3.847, "c": 7.272, "beta": 91.26}, "sites": [["Hf", "1a", 0, 0, 0], ["Zr", "1a", 0.4913, 0, 0.8584], ["Zr", "1b", 0.5502, 0.5, 0.4772], ["Ni", "1a", 0.4063, 0, 0.2259], ["Ni", "1a", 0.8767, 0, 0.6175], ["Ni", "1b", 0.6604, 0.5, 0.1121], ["Pd", "1b", 0.1682, 0.5, 0.7287], ["As", "1a", 0.2543, 0, 0.5236], ["As", "1a", 0.7856, 0, 0.2973], ["As", "1b", 0.2807, 0.5, 0.0777], ["As", "1b", 0.7814, 0.5, 0.7986]], "relaxed_in": "r²SCAN", "starting_structure": "a calculated one from the Open Quantum Materials Database"}, "ground_state": {"method": "r²SCAN", "program": "dft", "energy_above_hull_meV_per_atom": 42, "magnetic_order": "none"}, "notes_on_the_results": {"notes": ["The plasma frequency is 1.11 eV along b, 1.10 along [10−1] and 0.79 at 8° from [101], with a root mean square of 1.01. On their own k-mesh, these sums have 0.15 states per eV and atom at the Fermi level.", "The resistivity times λ is 86.4 × 10⁻¹⁶ Ω m² along b, 103 at 2° from [10−1] and 168 at 5° from [101], with a harmonic mean of 110.", "In this method it has few carriers, whose number rests on a slight overlap of the bands, so these figures are only rough."]}, "run_times": {"this_property": ["r²SCAN single point with band energies, 5 runs (11 atoms, 240 k-points): from 18 s (bands at 124 k-points) to 49 s (bands at 819 k-points) on 16 vCPUs (AMD EPYC), summing to 2.8 min.", "BoltzTraP2, band interpolation and Boltzmann transport, 3 runs (11 atoms, 4 bands): from 2 s (124 irreducible k-points) to 5 s (819 irreducible k-points) on 4 vCPUs (AMD EPYC), summing to 9 s.", "Together these used 45 vCPU-minutes."]}}